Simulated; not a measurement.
{"fragment": "Al(dmap)Cl", "formula": "AlC5H12NOCl", "abbreviations": {"dmap": "1-dimethylamino-2-propoxide, C5H12NO"}, "face": "NiAl(110)", "about": "Part of a network of reactions for the thermal atomic layer deposition of NiAl on itself. The slab was cut from the crystal at rev-vdW-DF2's lattice (a = 2.881 Å), and is 6.2 Å thick, with its lowest 50% of atoms held and Al and Ni outermost. In rev-vdW-DF2 it had the lowest surface energy of 8 endings of 5 low-index faces that aren't polar, each in its smallest cell, at chemical potentials midway between those of the film's equilibria with its two neighbouring solids. In rev-vdW-DF2's tests of this slab with Cl, CO and an adatom, a finer k-mesh than the energies' moved an energy of adsorption by up to 0.02 eV (1.2%), a wider cell (where the site was the same) by 0.01 eV (1.1%), and more held layers by 0.04 eV (2.9%), where the percentages are of those energies' mean size.", "method": "Plane-wave PAW DFT. rev-vdW-DF2 made the structures and vibrations, from starts that learned potentials proposed, and r²SCAN+rVV10, optB88-vdW and RPBE are single points on those structures. optB88-vdW is close kin to rev-vdW-DF2, so their agreement shows little, and RPBE has no dispersion, so it binds large fragments too weakly. A star marks what is adsorbed. Each fragment is alone in its cell on a clean face, where a film that grows is crowded and rough. Energies are electronic, with no zero-point energy unless they say so. The slab is Al32Ni32, with its lowest 32 atoms held, in a cell of 0.94 nm² by 25 Å, with a dipole correction. Its k-mesh is 2×2 shifted for structures and 3×3 for energies, which are extrapolated from a Gaussian smearing of 0.2 eV. Each energy had a search for lower electronic states. rev-vdW-DF2's also tested for a magnet, and the other methods have spin only where it found one. Free molecules and solids were relaxed in rev-vdW-DF2 too, in cells and meshes of their own, and each method has one cutoff for them and the slab. Atoms count as bonded within 1.22 times the sum of their covalent radii plus 0.1 Å, and hollows of different stacking aren't told apart. Wavenumbers are with the slab held still, so by the reduced mass the stretch of a bond to one of its atoms is too low, by up to about half where that atom is much the lighter.", "search": "The learned potential PET-MAD relaxed 112 starts, which were made by docking it at random sites. It then tried 96 changes to the lowest. Another learned potential relaxed 144 more starts. DFT relaxed 5 of the proposed structures.", "known_errors": ["Against 9 binding energies of H, O and small molecules on Ru, Rh and Ir, derived from measurements, the mean absolute error was 0.33 eV (29% of the mean size) in rev-vdW-DF2, 0.49 (43%) in r²SCAN+rVV10, 0.33 (29%) in optB88-vdW and 0.29 (25%) in RPBE. In rev-vdW-DF2, all of them were too strong. RPBE's error is mostly that of NH₃ and two alkanes, which it binds too weakly or not at all. In rev-vdW-DF2, 7 differences between them of over 0.2 eV (0.61 on average) were 25% off, and 100% had the right sign. So rev-vdW-DF2 missed our pass mark (0.2 eV and 25%, with differences under 50% off and 85% right in sign). Trends between faces are barely tested. No measured case had a halogen, a precursor or a large ligand, or was on Mo or a compound.", "In all 26 whole reactions that were checked against tabulated enthalpies (of metal halides, carbonyls and RuO₄), all four methods put the way from the gaseous precursor to the film too far uphill, by a mean 1.6 to 1.9 eV a molecule (47% to 57% of the mean size). Their spread doesn't show this error, and how it's shared among the steps is unknown.", "A random 75 early fragments were searched again, about three times as hard and from another seed. In rev-vdW-DF2 that found a state over 0.1 eV lower (3% of a mean formation energy) in 6 of them, by at most 0.8 eV. The larger ones among them had had about 50 to 65 starts on PET-MAD, where later ones have 112."], "formation_energy_eV": {"reaction": "Al(solid) + 5 CH4(g) + H2O(g) + NH3(g) + HCl(g) → Al(dmap)Cl* + 7 H2(g)", "rev-vdW-DF2": -0.03, "r²SCAN+rVV10": 0.21, "optB88-vdW": -0.4, "RPBE": 2.71, "range": "3.11 eV, 371% of their mean size (0.61 eV without RPBE)", "signs": "differ"}, "in_rev-vdW-DF2": {"bonded": "Al to 2 Al and 1 Ni; O to 1 Al", "bonds_to_the_slab_Å": {"Al1–Ni(s)": [2.31], "Al1–Al(s)": [2.86, 3.09], "O8–Al(s)": [1.94]}, "own_bonds_Å": {"C2–C6": 1.52, "Al1–O8": 1.84, "C6–O8": 1.44, "C6–C9": 1.53, "Al1–N12": 2.12, "C9–N12": 1.5, "N12–C13": 1.48, "N12–C17": 1.48, "Al1–Cl21": 2.19}, "bader_charge_e": 0.3, "bader_charges_e": {"Al1": 2.1, "C2": 0.02, "C6": 0.47, "O8": -1.43, "C9": 0.27, "N12": -1.11, "C13": 0.27, "C17": 0.29, "Cl21": -0.84}, "work_function_eV": {"clean": 4.89, "with_it": 3.28}, "d_band_centre_of_the_bonded_atoms_when_clean_eV": -1.53, "largest_move_of_a_slab_atom_Å": 0.2, "poses_and_their_eV_above_it_on_the_structures_mesh": [["Al to 2 Al and 1 Ni; O to 1 Al", 0.0], ["Al to 2 Al and 1 Ni; O to 1 Al", 0.11], ["Al to 1 Al and 1 Ni; O to 1 Al", 0.12], ["Al to 2 Al and 1 Ni; O to 1 Al", 0.15]], "structure_Å": "Al1 0.00 0.00 2.06; C2 -1.68 3.26 3.70; H3 -1.92 3.97 2.89; H4 -2.36 3.45 4.54; H5 -0.65 3.45 4.02; C6 -1.84 1.84 3.20; H7 -2.87 1.69 2.82; O8 -0.94 1.59 2.10; C9 -1.50 0.80 4.28; H10 -2.29 0.75 5.04; H11 -0.55 1.09 4.76; N12 -1.29 -0.54 3.66; C13 -2.59 -1.11 3.22; H14 -3.24 -1.27 4.10; H15 -2.42 -2.06 2.70; H16 -3.10 -0.42 2.53; C17 -0.69 -1.48 4.64; H18 0.26 -1.08 5.00; H19 -0.50 -2.44 4.13; H20 -1.38 -1.64 5.48; Cl21 1.82 0.13 3.28; Al(s) -1.22 1.78 0.19; Al(s) 2.19 -0.65 -0.02; Ni(s) -0.29 -0.65 -0.14"}, "run_times": ["a search for a fragment's poses with the learned potential PET-MAD (85 atoms): 785 s on 16 vCPUs (AMD EPYC).", "relaxations with a learned potential, and not DFT (85 atoms): 11 s on one shared H100.", "rev-vdW-DF2 relaxation of a slab, 6 runs (64 to 85 atoms): 23 to 279 s each on 16 vCPUs (AMD EPYC, Intel Xeon).", "rev-vdW-DF2 single point on a slab, with a search for lower electronic states, 3 runs (64 to 85 atoms): 12 to 252 s each on 16 vCPUs (AMD EPYC).", "r²SCAN+rVV10 single point on a slab, with a search for lower electronic states, 2 runs (64 to 85 atoms): 68 to 118 s each on 16 vCPUs (AMD EPYC).", "optB88-vdW single point on a slab, with a search for lower electronic states, 2 runs (64 to 85 atoms): 25 to 46 s each on 16 vCPUs (AMD EPYC).", "RPBE single point on a slab, with a search for lower electronic states, 2 runs (64 to 85 atoms): 17 to 38 s each on 16 vCPUs (AMD EPYC).", "rev-vdW-DF2 force constants of an adsorbate by finite differences in the DFT code, 4 runs (85 atoms): 402 to 499 s each on 16 vCPUs (AMD EPYC)."]}